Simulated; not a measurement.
{"formula": "AcTiAsO2", "space_group": "Cmcm", "property": "plasma frequency and Fermi velocity", "method": {"name": "r²SCAN", "program": "The DFT code and BoltzTraP2 26.3.1", "known_error": "In our tests on 28 metals, its plasma frequencies missed the measured ones by 13% in the median and were mostly too high, most of all in the magnets Fe and FeSn, at 1.7 and 2.6 times the measured."}, "caution": "Some of these results are doubtful; see the notes after them.", "structure": {"cell": {"a": 3.886, "b": 11.998, "c": 7.273}, "sites": [["Ac", "4c", 0, 0.274, 0.25], ["Ti", "4a", 0, 0, 0], ["As", "4c", 0, 0.5437, 0.25], ["O", "8f", 0, 0.1544, 0.5483]], "relaxed_in": "r²SCAN", "starting_structure": "a calculated one from the Alexandria database"}, "values": {"plasma_frequency_eV": null, "rms_fermi_velocity_1e5_m_per_s": null, "resistivity_times_mean_free_path_1e-16_ohm_m2": null}, "ground_state": {"method": "r²SCAN", "program": "dft", "energy_above_hull_meV_per_atom": 0, "magnetic_order": "none"}, "notes_on_the_results": {"notes": ["The sums over the Fermi surface are at 300 K, without spin–orbit coupling. The plasma frequency is Drude's, unscreened. All electrons are taken to have one mean free path λ, which isn't calculated. Correlations that make electrons heavier are left out. The figures below failed a check, so they are only a guide, and aren't given as values.", "The plasma frequency is 0.90 eV along c, 0.62 along a and 0.10 along b, with a root mean square of 0.63. The root-mean-square velocity is 5.21 × 10⁵ m/s. On their own k-mesh, these sums have 0.010 states per eV and atom at the Fermi level.", "The resistivity times λ is 360 × 10⁻¹⁶ Ω m² along c, 708 along a and 15000 along b, with a harmonic mean of 705. A product of over 999 isn't given as a value, since it is only rough, and the k-mesh's noise can make it far too low.", "With under 0.02 states per eV and atom at the Fermi level the sums are unsure, since the k-meshes may miss or misjudge such small pockets of carriers.", "These figures aren't settled: between the two densest k-meshes that were used, the lowest, the middle and the highest plasma frequency differ by 0.00, 0.12 and 0.15 eV, and their root mean square by 17%.", "A plasma frequency under 0.2 eV may be mostly the k-mesh's noise.", "A check of the slopes at some points suggests that the interpolation makes the plasma frequency about 4% too low.", "The remaining notes are on the crystal's structure and ground state.", "The ground state's bands, in r²SCAN, touch or overlap only slightly, and that functional can close a real gap."]}, "run_times": {"this_property": ["r²SCAN single point with band energies, 17 runs (10 atoms, 300 k-points): from 10 s (bands at 228 k-points) to 2.4 min (bands at 1,735 k-points) on 16 vCPUs, summing to 15 min.", "BoltzTraP2, band interpolation and Boltzmann transport, 4 runs (10 atoms, 4 bands): from 2 s (88 irreducible k-points) to 10 s (1,428 irreducible k-points) on 4 vCPUs (AMD EPYC), summing to 19 s.", "BoltzTraP2, band interpolation and Boltzmann transport, 2 runs (10 atoms, 4 bands): 46 s (3,678 irreducible k-points) and 5.2 min (10,413 irreducible k-points) on 32 vCPUs (AMD EPYC).", "Together these used 7.2 vCPU-hours."]}}